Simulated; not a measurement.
{"formula": "NbN", "space_group": "Fm-3m", "property": "the elastic constants, and the bulk, shear and Young's moduli", "method": {"name": "small strains, starting from the crystal as relaxed in OFR2", "program": "VASP 6.6.1", "run_in": "OFR2", "as_run": ["VASP strained the relaxed crystal, in OFR2."], "in_general": "The cell is strained slightly along each independent direction, its atoms are relaxed, and the elastic constants are read from the stresses, in the ground state's own method and magnetic order. The moduli are Hill's means for a dense polycrystal at 0 K. They say how a perfect crystal gives at first, and nothing of when it yields or breaks. Our DFT code, VASP or ABINIT gives the forces and stresses, and our own scripts fit the constants to them. Outside our DFT code they also relax the atoms, and they correct VASP's stress for its cutoff."}, "notes": ["VASP strained the relaxed crystal, in OFR2."], "caution": "Some of these results are doubtful; see the notes after them.", "values": {"bulk_modulus_in_GPa": 328, "shear_modulus_in_GPa": 130, "Young's_modulus_in_GPa": 344}, "structure": {"cell": {"a": 4.401}, "sites": [["Nb", "4a", 0, 0, 0], ["N", "4b", 0.5, 0.5, 0.5]], "relaxed_in": "OFR2", "starting_structure": "a measured one from the Crystallography Open Database"}, "notes_on_the_results": {"notes": ["Elastic constants in GPa (atoms relaxed under strains of about 2%): C₁₁ = 708, C₁₂ = 137, C₄₄ = 71.8.", "A polycrystal, by Hill's mean: bulk modulus 328 GPa, shear modulus 130 GPa, Young's modulus 344 GPa, Poisson's ratio 0.32. The crystal is so anisotropic that the mean is only a rough guide, since Reuss's and Voigt's bounds put the shear modulus between 102 and 157 GPa."]}, "run_times": {"this_calculation": ["The learned potential PET-OMat, finite-difference Hessian to precondition DFT's relaxation, 2 runs (2 atoms): 1 to 2 s each on 4 vCPUs (Intel Xeon).", "VASP, OFR2 relaxation in a fixed cell for the elastic constants, 2 runs (2 atoms, 26×26×26 k-mesh, 1 step): 6.9 min each on 16 vCPUs (AMD EPYC).", "Together these used 3.7 vCPU-hours."]}}